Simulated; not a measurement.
{"material": "amorphous Dy₂Mg₂O₅ on GaN", "family": "amorphous insulators on GaN and silicon carbide", "design": {"channel": "GaN", "host": "Dy", "guest": "Mg", "share": 0.5, "nitrogen": 0}, "what": "one periodic stack of amorphous Dy₂Mg₂O₅ and GaN(0001), with two interfaces", "formula": "Dy26Ga120Mg26H18N120O74", "method": "Quenched from the melt with the learned potential PET-MAD, and partly relaxed in r²SCAN (our DFT code) with the channel's inner planes held. The barriers use this stack's line-up, HSE06 edges for the channel, and dielectric-dependent PBE0 edges for the vibrating glass. The channel is two mirrored halves, whose backs are capped with hydrogen and face each other across a gap.", "check_against_measurements": {"summary": "Barriers for holes were compared with 18 photoemission values from three groups, mostly of simple oxides on GaN. A change of insulator within one group's values was 0.63 eV off, against 1.03 eV for predicting no change, but among the metal oxides alone it was hardly better than predicting no change. Barriers for electrons failed the same check (1.6 eV off, no better than no change), and oxynitrides, the interface's own dipole and the other properties are unchecked.", "properties": {"barrier for holes": {"bar": "missed, with an error in a change of 0.63 eV, where 0.5 was allowed and predicting no change gives 1.03", "least_change_taken_as_resolved": "0.65 eV"}}, "failed": {"barrier for electrons": "an error in a change of 1.63 eV, against a bar of 0.50 and 1.60 for predicting no change"}}, "known_limit": "Against 12 measured cases on GaN and SiC, ten of this method's conduction edges were within about 0.8 eV, as often high as low. MgO's was about 3 eV too low, and that of an oxide of Al and Ti 1.5 eV too high. So a change in the barrier for electrons between insulators was no better than predicting none. Where our DFT code holds a lanthanide's 4f shell in the core, it uses pslibrary's PAW files with an added f projector. That projector was set by agreement with VASP, so a repeat in VASP isn't wholly independent.", "caveats": ["The learned potential treated Dy as Y. DFT has Dy with its 4f shell in the core, so the edges leave out any 4f levels.", "By our own rule, a cell is partly crystallised if its cations' strongest Bragg peak is over half a perfect crystal's. Glassy ones have 0.15 to 0.4 of it, and some lie between.", "The hybrid's gaps of these glasses can miss those of real films by about 2 eV either way. Silica's is 9.9 eV against a measured 8.9 (Afanas'ev and Stesmans, 2000), and MgO's barriers on GaN are 2.3 eV for holes and 0.1 for electrons, against a measured 1.2 and 2.8 (Supardan and colleagues, 2019)."], "against_photoemission": "This very pair wasn't compared. In the check's MgO on GaN, the insulator's conduction edge over the channel's valence edge is 2.91 eV below one group's measured value, and the barrier for holes is 1.12 eV above one group's measured value. This design may miss by another amount.", "quench_ps": 13.8, "partly_crystallised": false, "strongest_bragg_peak_of_the_cations": 0.302, "barriers_ev": {"electrons": 1.344, "holes": 1.089}, "r2scan_gap_at_one_k_point_ev": 2.271, "largest_force_left_ev_angstrom": 0.108, "structure_from_learned_potential": {"lattice_angstrom": [[9.567, 5.524, 0.0], [-9.567, 5.524, 0.0], [0.0, 0.0, 47.5]], "sites_fractional": [["Ga", 0.0087, 0.5037, 0.5891], ["Ga", 0.1716, 0.8355, 0.5914], ["Ga", 0.0009, 0.0049, 0.5918], ["Ga", 0.1704, 0.3359, 0.5913], ["Ga", 0.3325, 0.6659, 0.5921], ["Ga", 0.3326, 0.1662, 0.5913], ["Ga", 0.4979, 0.5048, 0.5934], ["Ga", 0.6668, 0.8335, 0.5917], ["Ga", 0.5022, 0.9974, 0.5902], ["Ga", 0.6636, 0.3318, 0.5816], ["Ga", 0.8306, 0.6691, 0.5903], ["Ga", 0.838, 0.1726, 0.5918], ["N", 0.1701, 0.6712, 0.5764], ["N", 0.3369, 0.0023, 0.5772], ["N", 0.1681, 0.1679, 0.5773], ["N", 0.3338, 0.5013, 0.5771], ["N", 0.5006, 0.8313, 0.5771], ["N", 0.4982, 0.3364, 0.5776], ["N", 0.6653, 0.667, 0.5772], ["N", 0.833, 0.0027, 0.578], ["N", 0.6686, 0.1668, 0.5768], ["N", 0.8343, 0.5005, 0.5777], ["N", 0.0014, 0.8353, 0.5783], ["N", 0.0032, 0.3347, 0.5766], ["Ga", 0.1685, 0.6682, 0.5359], ["Ga", 0.3336, 0.0001, 0.5363], ["Ga", 0.1663, 0.1668, 0.5364], ["Ga", 0.3331, 0.5004, 0.5365], ["Ga", 0.4998, 0.8319, 0.5363], ["Ga", 0.4966, 0.334, 0.5354], ["Ga", 0.6657, 0.6667, 0.5364], ["Ga", 0.8332, 0.9998, 0.5367], ["Ga", 0.6671, 0.1639, 0.535], ["Ga", 0.8359, 0.5024, 0.5351], ["Ga", 0.001, 0.8345, 0.5367], ["Ga", 0.0008, 0.3329, 0.536], ["N", 0.0, 0.5, 0.5225], ["N", 0.1667, 0.8333, 0.5225], ["N", 0.0, 0.0, 0.5225], ["N", 0.1667, 0.3333, 0.5225], ["N", 0.3333, 0.6667, 0.5225], ["N", 0.3333, 0.1667, 0.5225], ["N", 0.5, 0.5, 0.5225], ["N", 0.6667, 0.8333, 0.5225], ["N", 0.5, 0.0, 0.5225], ["N", 0.6667, 0.3333, 0.5225], ["N", 0.8333, 0.6667, 0.5225], ["N", 0.8333, 0.1667, 0.5225], ["Ga", 0.0, 0.5, 0.4813], ["Ga", 0.1667, 0.8333, 0.4813], ["Ga", 0.0, 0.0, 0.4813], ["Ga", 0.1667, 0.3333, 0.4813], ["Ga", 0.3333, 0.6667, 0.4813], ["Ga", 0.3333, 0.1667, 0.4813], ["Ga", 0.5, 0.5, 0.4813], ["Ga", 0.6667, 0.8333, 0.4813], ["Ga", 0.5, 0.0, 0.4813], ["Ga", 0.6667, 0.3333, 0.4813], ["Ga", 0.8333, 0.6667, 0.4813], ["Ga", 0.8333, 0.1667, 0.4813], ["N", 0.1667, 0.6667, 0.4679], ["N", 0.3333, 1.0, 0.4679], ["N", 0.1667, 0.1667, 0.4679], ["N", 0.3333, 0.5, 0.4679], ["N", 0.5, 0.8333, 0.4679], ["N", 0.5, 0.3333, 0.4679], ["N", 0.6667, 0.6667, 0.4679], ["N", 0.8333, 1.0, 0.4679], ["N", 0.6667, 0.1667, 0.4679], ["N", 0.8333, 0.5, 0.4679], ["N", 0.0, 0.8333, 0.4679], ["N", 1.0, 0.3333, 0.4679], ["Ga", 0.1667, 0.6667, 0.4267], ["Ga", 0.3333, 1.0, 0.4267], ["Ga", 0.1667, 0.1667, 0.4267], ["Ga", 0.3333, 0.5, 0.4267], ["Ga", 0.5, 0.8333, 0.4267], ["Ga", 0.5, 0.3333, 0.4267], ["Ga", 0.6667, 0.6667, 0.4267], ["Ga", 0.8333, 1.0, 0.4267], ["Ga", 0.6667, 0.1667, 0.4267], ["Ga", 0.8333, 0.5, 0.4267], ["Ga", 0.0, 0.8333, 0.4267], ["Ga", 1.0, 0.3333, 0.4267], ["N", 0.0, 0.5, 0.4132], ["N", 0.1667, 0.8333, 0.4132], ["N", 0.0, 0.0, 0.4132], ["N", 0.1667, 0.3333, 0.4132], ["N", 0.3333, 0.6667, 0.4132], ["N", 0.3333, 0.1667, 0.4132], ["N", 0.5, 0.5, 0.4132], ["N", 0.6667, 0.8333, 0.4132], ["N", 0.5, 0.0, 0.4132], ["N", 0.6667, 0.3333, 0.4132], ["N", 0.8333, 0.6667, 0.4132], ["N", 0.8333, 0.1667, 0.4132], ["Ga", 0.0, 0.5, 0.372], ["Ga", 0.1667, 0.8333, 0.372], ["Ga", 0.0, 0.0, 0.372], ["Ga", 0.1667, 0.3333, 0.372], ["Ga", 0.3333, 0.6667, 0.372], ["Ga", 0.3333, 0.1667, 0.372], ["Ga", 0.5, 0.5, 0.372], ["Ga", 0.6667, 0.8333, 0.372], ["Ga", 0.5, 0.0, 0.372], ["Ga", 0.6667, 0.3333, 0.372], ["Ga", 0.8333, 0.6667, 0.372], ["Ga", 0.8333, 0.1667, 0.372], ["N", 0.1667, 0.6667, 0.3585], ["N", 0.3333, 1.0, 0.3585], ["N", 0.1667, 0.1667, 0.3585], ["N", 0.3333, 0.5, 0.3585], ["N", 0.5, 0.8333, 0.3585], ["N", 0.5, 0.3333, 0.3585], ["N", 0.6667, 0.6667, 0.3585], ["N", 0.8333, 1.0, 0.3585], ["N", 0.6667, 0.1667, 0.3585], ["N", 0.8333, 0.5, 0.3585], ["N", 0.0, 0.8333, 0.3585], ["N", 1.0, 0.3333, 0.3585], ["H", 0.3333, 1.0, 0.337], ["H", 0.1667, 0.1667, 0.337], ["H", 0.3333, 0.5, 0.337], ["H", 0.5, 0.8333, 0.337], ["H", 0.6667, 0.6667, 0.337], ["H", 0.6667, 0.1667, 0.337], ["H", 0.8333, 0.5, 0.337], ["H", 0.0, 0.8333, 0.337], ["H", 1.0, 0.3333, 0.337], ["Ga", 0.0033, 0.5002, 0.9996], ["Ga", 0.174, 0.8349, 0.9997], ["Ga", 0.9992, 0.9965, 0.008], ["Ga", 0.1589, 0.3239, 0.9988], ["Ga", 0.337, 0.6724, 0.9989], ["Ga", 0.3344, 0.1663, 0.0009], ["Ga", 0.5083, 0.4979, 0.0009], ["Ga", 0.6678, 0.8238, 0.9974], ["Ga", 0.5051, 0.0014, 0.9993], ["Ga", 0.67, 0.3327, 0.0016], ["Ga", 0.8387, 0.6639, 0.9981], ["Ga", 0.8313, 0.161, 0.0003], ["N", 0.1696, 0.667, 0.0134], ["N", 0.3375, 0.0002, 0.0136], ["N", 0.1657, 0.1647, 0.0145], ["N", 0.3328, 0.4969, 0.0108], ["N", 0.5059, 0.8329, 0.0129], ["N", 0.5008, 0.3302, 0.0146], ["N", 0.6737, 0.6652, 0.0135], ["N", 0.8308, 0.9936, 0.0137], ["N", 0.6686, 0.1648, 0.0145], ["N", 0.8377, 0.5009, 0.014], ["N", 0.0044, 0.8316, 0.0134], ["N", 0.9985, 0.3301, 0.0132], ["Ga", 0.1672, 0.6664, 0.0544], ["Ga", 0.3344, 0.9999, 0.0545], ["Ga", 0.1684, 0.1685, 0.0558], ["Ga", 0.3333, 0.5001, 0.0535], ["Ga", 0.5009, 0.8334, 0.0539], ["Ga", 0.5005, 0.3332, 0.0551], ["Ga", 0.6682, 0.6672, 0.0543], ["Ga", 0.8305, 0.999, 0.0553], ["Ga", 0.6664, 0.1662, 0.0549], ["Ga", 0.8341, 0.5003, 0.0546], ["Ga", 0.0003, 0.8306, 0.0553], ["Ga", 0.9998, 0.3333, 0.0543], ["N", 0.0, 0.5, 0.0682], ["N", 0.1667, 0.8333, 0.0682], ["N", 0.0, 0.0, 0.0682], ["N", 0.1667, 0.3333, 0.0682], ["N", 0.3333, 0.6667, 0.0682], ["N", 0.3333, 0.1667, 0.0682], ["N", 0.5, 0.5, 0.0682], ["N", 0.6667, 0.8333, 0.0682], ["N", 0.5, 0.0, 0.0682], ["N", 0.6667, 0.3333, 0.0682], ["N", 0.8333, 0.6667, 0.0682], ["N", 0.8333, 0.1667, 0.0682], ["Ga", 0.0, 0.5, 0.1094], ["Ga", 0.1667, 0.8333, 0.1094], ["Ga", 0.0, 0.0, 0.1094], ["Ga", 0.1667, 0.3333, 0.1094], ["Ga", 0.3333, 0.6667, 0.1094], ["Ga", 0.3333, 0.1667, 0.1094], ["Ga", 0.5, 0.5, 0.1094], ["Ga", 0.6667, 0.8333, 0.1094], ["Ga", 0.5, 0.0, 0.1094], ["Ga", 0.6667, 0.3333, 0.1094], ["Ga", 0.8333, 0.6667, 0.1094], ["Ga", 0.8333, 0.1667, 0.1094], ["N", 0.1667, 0.6667, 0.1228], ["N", 0.3333, 1.0, 0.1228], ["N", 0.1667, 0.1667, 0.1228], ["N", 0.3333, 0.5, 0.1228], ["N", 0.5, 0.8333, 0.1228], ["N", 0.5, 0.3333, 0.1228], ["N", 0.6667, 0.6667, 0.1228], ["N", 0.8333, 1.0, 0.1228], ["N", 0.6667, 0.1667, 0.1228], ["N", 0.8333, 0.5, 0.1228], ["N", 0.0, 0.8333, 0.1228], ["N", 1.0, 0.3333, 0.1228], ["Ga", 0.1667, 0.6667, 0.164], ["Ga", 0.3333, 1.0, 0.164], ["Ga", 0.1667, 0.1667, 0.164], ["Ga", 0.3333, 0.5, 0.164], ["Ga", 0.5, 0.8333, 0.164], ["Ga", 0.5, 0.3333, 0.164], ["Ga", 0.6667, 0.6667, 0.164], ["Ga", 0.8333, 1.0, 0.164], ["Ga", 0.6667, 0.1667, 0.164], ["Ga", 0.8333, 0.5, 0.164], ["Ga", 0.0, 0.8333, 0.164], ["Ga", 1.0, 0.3333, 0.164], ["N", 0.0, 0.5, 0.1775], ["N", 0.1667, 0.8333, 0.1775], ["N", 0.0, 0.0, 0.1775], ["N", 0.1667, 0.3333, 0.1775], ["N", 0.3333, 0.6667, 0.1775], ["N", 0.3333, 0.1667, 0.1775], ["N", 0.5, 0.5, 0.1775], ["N", 0.6667, 0.8333, 0.1775], ["N", 0.5, 0.0, 0.1775], ["N", 0.6667, 0.3333, 0.1775], ["N", 0.8333, 0.6667, 0.1775], ["N", 0.8333, 0.1667, 0.1775], ["Ga", 0.0, 0.5, 0.2187], ["Ga", 0.1667, 0.8333, 0.2187], ["Ga", 0.0, 0.0, 0.2187], ["Ga", 0.1667, 0.3333, 0.2187], ["Ga", 0.3333, 0.6667, 0.2187], ["Ga", 0.3333, 0.1667, 0.2187], ["Ga", 0.5, 0.5, 0.2187], ["Ga", 0.6667, 0.8333, 0.2187], ["Ga", 0.5, 0.0, 0.2187], ["Ga", 0.6667, 0.3333, 0.2187], ["Ga", 0.8333, 0.6667, 0.2187], ["Ga", 0.8333, 0.1667, 0.2187], ["N", 0.1667, 0.6667, 0.2322], ["N", 0.3333, 1.0, 0.2322], ["N", 0.1667, 0.1667, 0.2322], ["N", 0.3333, 0.5, 0.2322], ["N", 0.5, 0.8333, 0.2322], ["N", 0.5, 0.3333, 0.2322], ["N", 0.6667, 0.6667, 0.2322], ["N", 0.8333, 1.0, 0.2322], ["N", 0.6667, 0.1667, 0.2322], ["N", 0.8333, 0.5, 0.2322], ["N", 0.0, 0.8333, 0.2322], ["N", 1.0, 0.3333, 0.2322], ["H", 0.3333, 1.0, 0.2537], ["H", 0.1667, 0.1667, 0.2537], ["H", 0.3333, 0.5, 0.2537], ["H", 0.5, 0.8333, 0.2537], ["H", 0.6667, 0.6667, 0.2537], ["H", 0.6667, 0.1667, 0.2537], ["H", 0.8333, 0.5, 0.2537], ["H", 0.0, 0.8333, 0.2537], ["H", 1.0, 0.3333, 0.2537], ["Mg", 0.0193, 0.3545, 0.6476], ["O", 0.9817, 0.6428, 0.6738], ["O", 0.3411, 0.035, 0.9147], ["Mg", 0.6518, 0.4712, 0.765], ["Mg", 0.4611, 0.8069, 0.7034], ["O", 0.9191, 0.2411, 0.9061], ["O", 0.5154, 0.409, 0.9084], ["O", 0.6335, 0.8684, 0.7698], ["O", 0.355, 0.6421, 0.8658], ["O", 0.5848, 0.9533, 0.906], ["Mg", 0.1811, 0.553, 0.89], ["Dy", 0.001, 0.8303, 0.6529], ["O", 0.1494, 0.6931, 0.9089], ["O", 0.5939, 0.476, 0.8519], ["Dy", 0.3598, 0.8585, 0.9308], ["O", 0.8227, 0.1406, 0.962], ["Dy", 0.6896, 0.1805, 0.7059], ["O", 0.4595, 0.1354, 0.6988], ["Dy", 0.6477, 0.6503, 0.6612], ["O", 0.3146, 0.1663, 0.963], ["O", 0.1838, 0.8415, 0.6304], ["O", 0.2171, 0.1677, 0.7943], ["O", 0.291, 0.775, 0.8008], ["Dy", 0.822, 0.4656, 0.648], ["O", 0.45, 0.3371, 0.7575], ["Dy", 0.5567, 0.8216, 0.8696], ["O", 0.4854, 0.6816, 0.6785], ["Mg", 0.9789, 0.9887, 0.7058], ["O", 0.4572, 0.0636, 0.7956], ["O", 0.5142, 0.0018, 0.9608], ["Dy", 0.3066, 0.3862, 0.78], ["O", 0.3396, 0.3588, 0.6849], ["Dy", 0.8624, 0.3506, 0.7681], ["O", 0.1565, 0.4897, 0.6753], ["Mg", 0.8405, 0.7894, 0.8128], ["Dy", 0.2761, 0.941, 0.716], ["O", 0.3676, 0.8203, 0.739], ["O", 0.3351, 0.1618, 0.6298], ["O", 0.7531, 0.3273, 0.8474], ["Dy", 0.2071, 0.6173, 0.7617], ["O", 0.6886, 0.8013, 0.8348], ["O", 0.6658, 0.8328, 0.6307], ["O", 0.8522, 0.1977, 0.7354], ["Dy", 0.0269, 0.701, 0.8703], ["O", 0.2083, 0.9937, 0.7528], ["O", 0.2577, 0.3918, 0.8289], ["Mg", 0.7277, 0.6709, 0.8646], ["O", 0.6749, 0.3297, 0.9636], ["O", 0.0503, 0.4646, 0.7975], ["O", 0.1734, 0.3392, 0.63], ["Dy", 0.2412, 0.585, 0.8259], ["O", 0.681, 0.2754, 0.9072], ["Dy", 0.4994, 0.359, 0.7099], ["O", 0.6784, 0.8147, 0.9587], ["O", 0.6155, 0.6939, 0.8935], ["Mg", 0.6412, 0.1818, 0.8143], ["O", 0.2257, 0.2091, 0.874], ["Mg", 0.5795, 0.7181, 0.7984], ["Mg", 0.0633, 0.0127, 0.7725], ["Dy", 0.0867, 0.2076, 0.9154], ["O", 0.3857, 0.6051, 0.789], ["O", 0.7863, 0.1563, 0.7934], ["Mg", 0.465, 0.8978, 0.7764], ["O", 0.0061, 0.5043, 0.9609], ["Mg", 0.4923, 0.8199, 0.6484], ["Mg", 0.8089, 0.0446, 0.7622], ["Dy", 0.812, 0.0167, 0.6569], ["O", 0.8188, 0.6528, 0.6292], ["O", 0.0698, 0.0048, 0.9139], ["O", 0.9092, 0.9503, 0.7444], ["O", 0.1965, 0.4216, 0.7469], ["Dy", 0.3763, 0.0192, 0.6536], ["O", 0.0034, 0.1593, 0.6846], ["Dy", 0.6927, 0.6415, 0.9324], ["Mg", 0.3323, 0.5125, 0.6565], ["Mg", 0.2194, 0.0364, 0.8854], ["O", 0.6947, 0.5935, 0.7295], ["O", 0.3422, 0.6819, 0.9596], ["O", 0.1488, 0.9902, 0.6849], ["Mg", 0.6746, 0.4162, 0.8838], ["O", 0.9239, 0.1821, 0.8465], ["Mg", 0.7844, 0.0217, 0.8224], ["Dy", 0.8438, 0.3214, 0.9406], ["O", 0.8415, 0.8462, 0.6794], ["Dy", 0.1107, 0.1693, 0.8343], ["O", 0.6139, 0.0154, 0.8425], ["O", 0.517, 0.9934, 0.6285], ["Dy", 0.7394, 0.1622, 0.878], ["O", 0.4911, 0.5126, 0.6311], ["O", 0.8737, 0.6756, 0.8379], ["O", 0.0147, 0.509, 0.6275], ["Dy", 0.8517, 0.5455, 0.7118], ["O", 0.8578, 0.3447, 0.6819], ["O", 0.1936, 0.9117, 0.8537], ["Mg", 0.7351, 0.4809, 0.8265], ["O", 0.8668, 0.6768, 0.9599], ["O", 0.3267, 0.6661, 0.6303], ["Dy", 0.4984, 0.2401, 0.9351], ["Dy", 0.0561, 0.3566, 0.7104], ["O", 0.6311, 0.9787, 0.6852], ["O", 0.938, 0.9875, 0.805], ["Dy", 0.3976, 0.4384, 0.8725], ["Mg", 0.3173, 0.9331, 0.8229], ["O", 0.7031, 0.3514, 0.7343], ["Mg", 0.1884, 0.001, 0.9427], ["O", 0.1796, 0.8404, 0.9607], ["O", 0.3237, 0.8312, 0.6792], ["O", 1.0, 0.0117, 0.6307], ["Mg", 0.7343, 0.7637, 0.7496], ["O", 0.2457, 0.435, 0.9061], ["O", 0.1514, 0.3081, 0.9598], ["O", 0.5232, 0.5003, 0.9623], ["O", 0.0119, 0.5275, 0.7373], ["O", 0.8481, 0.1972, 0.63], ["Dy", 0.3372, 0.4941, 0.947], ["Mg", 0.3636, 0.1446, 0.7744], ["Mg", 0.1709, 0.6615, 0.6554], ["Mg", 0.9418, 0.3635, 0.8337], ["O", 0.6729, 0.4669, 0.6781], ["O", 0.0655, 0.5325, 0.8568], ["O", 0.827, 0.6123, 0.8957], ["Mg", 0.027, 0.671, 0.9428], ["Dy", 0.1937, 0.1932, 0.6583], ["O", 0.7106, 0.378, 0.7928], ["Mg", 0.6694, 0.9747, 0.9442], ["O", 0.7077, 0.6551, 0.7855]]}, "structure_after_r2scan": {"lattice_angstrom": [[9.567, 5.524, 0.0], [-9.567, 5.524, 0.0], [0.0, 0.0, 47.5]], "sites_fractional": [["Ga", 0.0056, 0.5037, 0.589], ["Ga", 0.1685, 0.8351, 0.5914], ["Ga", 0.998, 0.0049, 0.5918], ["Ga", 0.1686, 0.3357, 0.591], ["Ga", 0.3296, 0.6654, 0.5918], ["Ga", 0.3301, 0.1659, 0.5915], ["Ga", 0.4956, 0.505, 0.5931], ["Ga", 0.6641, 0.8331, 0.5916], ["Ga", 0.4996, 0.9972, 0.5902], ["Ga", 0.6619, 0.3316, 0.5814], ["Ga", 0.8275, 0.6684, 0.5903], ["Ga", 0.8358, 0.1724, 0.5915], ["N", 0.1675, 0.6712, 0.5764], ["N", 0.3344, 0.0021, 0.5772], ["N", 0.1659, 0.1674, 0.5773], ["N", 0.3316, 0.5014, 0.5769], ["N", 0.4982, 0.8311, 0.577], ["N", 0.4961, 0.336, 0.5777], ["N", 0.6631, 0.6672, 0.5771], ["N", 0.8306, 0.0024, 0.5778], ["N", 0.6663, 0.1662, 0.5766], ["N", 0.8321, 0.5008, 0.5773], ["N", 0.9988, 0.8352, 0.5784], ["N", 0.0015, 0.3351, 0.5765], ["Ga", 0.1683, 0.6683, 0.536], ["Ga", 0.3332, 1.0, 0.5364], ["Ga", 0.166, 0.1668, 0.5365], ["Ga", 0.3328, 0.5005, 0.5365], ["Ga", 0.4996, 0.8319, 0.5364], ["Ga", 0.4961, 0.334, 0.5356], ["Ga", 0.6654, 0.6669, 0.5364], ["Ga", 0.8329, 0.9997, 0.5367], ["Ga", 0.6669, 0.1638, 0.5351], ["Ga", 0.8357, 0.5026, 0.5351], ["Ga", 0.0007, 0.8345, 0.5368], ["Ga", 0.0008, 0.3331, 0.536], ["N", 0.0, 0.5, 0.5225], ["N", 0.1667, 0.8333, 0.5225], ["N", 0.0, 0.0, 0.5225], ["N", 0.1667, 0.3333, 0.5225], ["N", 0.3333, 0.6667, 0.5225], ["N", 0.3333, 0.1667, 0.5225], ["N", 0.5, 0.5, 0.5225], ["N", 0.6667, 0.8333, 0.5225], ["N", 0.5, 0.0, 0.5225], ["N", 0.6667, 0.3333, 0.5225], ["N", 0.8333, 0.6667, 0.5225], ["N", 0.8333, 0.1667, 0.5225], ["Ga", 0.0, 0.5, 0.4813], ["Ga", 0.1667, 0.8333, 0.4813], ["Ga", 0.0, 0.0, 0.4813], ["Ga", 0.1667, 0.3333, 0.4813], ["Ga", 0.3333, 0.6667, 0.4813], ["Ga", 0.3333, 0.1667, 0.4813], ["Ga", 0.5, 0.5, 0.4813], ["Ga", 0.6667, 0.8333, 0.4813], ["Ga", 0.5, 0.0, 0.4813], ["Ga", 0.6667, 0.3333, 0.4813], ["Ga", 0.8333, 0.6667, 0.4813], ["Ga", 0.8333, 0.1667, 0.4813], ["N", 0.1667, 0.6667, 0.4679], ["N", 0.3333, 1.0, 0.4679], ["N", 0.1667, 0.1667, 0.4679], ["N", 0.3333, 0.5, 0.4679], ["N", 0.5, 0.8333, 0.4679], ["N", 0.5, 0.3333, 0.4679], ["N", 0.6667, 0.6667, 0.4679], ["N", 0.8333, 1.0, 0.4679], ["N", 0.6667, 0.1667, 0.4679], ["N", 0.8333, 0.5, 0.4679], ["N", 0.0, 0.8333, 0.4679], ["N", 1.0, 0.3333, 0.4679], ["Ga", 0.1667, 0.6667, 0.4267], ["Ga", 0.3333, 1.0, 0.4267], ["Ga", 0.1667, 0.1667, 0.4267], ["Ga", 0.3333, 0.5, 0.4267], ["Ga", 0.5, 0.8333, 0.4267], ["Ga", 0.5, 0.3333, 0.4267], ["Ga", 0.6667, 0.6667, 0.4267], ["Ga", 0.8333, 1.0, 0.4267], ["Ga", 0.6667, 0.1667, 0.4267], ["Ga", 0.8333, 0.5, 0.4267], ["Ga", 0.0, 0.8333, 0.4267], ["Ga", 1.0, 0.3333, 0.4267], ["N", 0.0, 0.5, 0.4132], ["N", 0.1667, 0.8333, 0.4132], ["N", 0.0, 0.0, 0.4132], ["N", 0.1667, 0.3333, 0.4132], ["N", 0.3333, 0.6667, 0.4132], ["N", 0.3333, 0.1667, 0.4132], ["N", 0.5, 0.5, 0.4132], ["N", 0.6667, 0.8333, 0.4132], ["N", 0.5, 0.0, 0.4132], ["N", 0.6667, 0.3333, 0.4132], ["N", 0.8333, 0.6667, 0.4132], ["N", 0.8333, 0.1667, 0.4132], ["Ga", 0.0, 0.5, 0.372], ["Ga", 0.1667, 0.8333, 0.372], ["Ga", 0.0, 0.0, 0.372], ["Ga", 0.1667, 0.3333, 0.372], ["Ga", 0.3333, 0.6667, 0.372], ["Ga", 0.3333, 0.1667, 0.372], ["Ga", 0.5, 0.5, 0.372], ["Ga", 0.6667, 0.8333, 0.372], ["Ga", 0.5, 0.0, 0.372], ["Ga", 0.6667, 0.3333, 0.372], ["Ga", 0.8333, 0.6667, 0.372], ["Ga", 0.8333, 0.1667, 0.372], ["N", 0.1667, 0.6667, 0.3585], ["N", 0.3333, 1.0, 0.3585], ["N", 0.1667, 0.1667, 0.3585], ["N", 0.3333, 0.5, 0.3585], ["N", 0.5, 0.8333, 0.3585], ["N", 0.5, 0.3333, 0.3585], ["N", 0.6667, 0.6667, 0.3585], ["N", 0.8333, 1.0, 0.3585], ["N", 0.6667, 0.1667, 0.3585], ["N", 0.8333, 0.5, 0.3585], ["N", 0.0, 0.8333, 0.3585], ["N", 1.0, 0.3333, 0.3585], ["H", 0.3333, 1.0, 0.337], ["H", 0.1667, 0.1667, 0.337], ["H", 0.3333, 0.5, 0.337], ["H", 0.5, 0.8333, 0.337], ["H", 0.6667, 0.6667, 0.337], ["H", 0.6667, 0.1667, 0.337], ["H", 0.8333, 0.5, 0.337], ["H", 0.0, 0.8333, 0.337], ["H", 1.0, 0.3333, 0.337], ["Ga", 0.0021, 0.5002, 0.9994], ["Ga", 0.1738, 0.8359, 0.0001], ["Ga", 0.999, 0.9978, 0.0079], ["Ga", 0.1604, 0.3262, 0.9981], ["Ga", 0.3365, 0.6713, 0.9976], ["Ga", 0.3337, 0.1672, 0.0014], ["Ga", 0.5077, 0.4991, 0.0003], ["Ga", 0.6674, 0.8267, 0.9974], ["Ga", 0.504, 0.0017, 0.9994], ["Ga", 0.6683, 0.3325, 0.0017], ["Ga", 0.8376, 0.665, 0.9982], ["Ga", 0.831, 0.1626, 0.0004], ["N", 0.1698, 0.6671, 0.013], ["N", 0.3372, 0.0011, 0.0139], ["N", 0.1651, 0.1665, 0.0146], ["N", 0.3332, 0.4979, 0.0108], ["N", 0.5039, 0.8323, 0.0126], ["N", 0.5006, 0.3321, 0.0146], ["N", 0.6728, 0.6668, 0.0133], ["N", 0.8307, 0.9952, 0.0137], ["N", 0.6679, 0.1651, 0.0147], ["N", 0.8367, 0.5013, 0.0139], ["N", 0.004, 0.8325, 0.0135], ["N", 0.9994, 0.3314, 0.013], ["Ga", 0.1674, 0.6663, 0.0541], ["Ga", 0.3345, 0.0, 0.0546], ["Ga", 0.1682, 0.1689, 0.0557], ["Ga", 0.3333, 0.5003, 0.0532], ["Ga", 0.5004, 0.833, 0.0537], ["Ga", 0.5006, 0.3337, 0.055], ["Ga", 0.6679, 0.6672, 0.0541], ["Ga", 0.8303, 0.9991, 0.0552], ["Ga", 0.6661, 0.1661, 0.0549], ["Ga", 0.834, 0.5004, 0.0544], ["Ga", 0.0002, 0.8307, 0.0552], ["Ga", 1.0, 0.3335, 0.0541], ["N", 0.0, 0.5, 0.0682], ["N", 0.1667, 0.8333, 0.0682], ["N", 0.0, 0.0, 0.0682], ["N", 0.1667, 0.3333, 0.0682], ["N", 0.3333, 0.6667, 0.0682], ["N", 0.3333, 0.1667, 0.0682], ["N", 0.5, 0.5, 0.0682], ["N", 0.6667, 0.8333, 0.0682], ["N", 0.5, 0.0, 0.0682], ["N", 0.6667, 0.3333, 0.0682], ["N", 0.8333, 0.6667, 0.0682], ["N", 0.8333, 0.1667, 0.0682], ["Ga", 0.0, 0.5, 0.1094], ["Ga", 0.1667, 0.8333, 0.1094], ["Ga", 0.0, 0.0, 0.1094], ["Ga", 0.1667, 0.3333, 0.1094], ["Ga", 0.3333, 0.6667, 0.1094], ["Ga", 0.3333, 0.1667, 0.1094], ["Ga", 0.5, 0.5, 0.1094], ["Ga", 0.6667, 0.8333, 0.1094], ["Ga", 0.5, 0.0, 0.1094], ["Ga", 0.6667, 0.3333, 0.1094], ["Ga", 0.8333, 0.6667, 0.1094], ["Ga", 0.8333, 0.1667, 0.1094], ["N", 0.1667, 0.6667, 0.1228], ["N", 0.3333, 1.0, 0.1228], ["N", 0.1667, 0.1667, 0.1228], ["N", 0.3333, 0.5, 0.1228], ["N", 0.5, 0.8333, 0.1228], ["N", 0.5, 0.3333, 0.1228], ["N", 0.6667, 0.6667, 0.1228], ["N", 0.8333, 1.0, 0.1228], ["N", 0.6667, 0.1667, 0.1228], ["N", 0.8333, 0.5, 0.1228], ["N", 0.0, 0.8333, 0.1228], ["N", 1.0, 0.3333, 0.1228], ["Ga", 0.1667, 0.6667, 0.164], ["Ga", 0.3333, 1.0, 0.164], ["Ga", 0.1667, 0.1667, 0.164], ["Ga", 0.3333, 0.5, 0.164], ["Ga", 0.5, 0.8333, 0.164], ["Ga", 0.5, 0.3333, 0.164], ["Ga", 0.6667, 0.6667, 0.164], ["Ga", 0.8333, 1.0, 0.164], ["Ga", 0.6667, 0.1667, 0.164], ["Ga", 0.8333, 0.5, 0.164], ["Ga", 0.0, 0.8333, 0.164], ["Ga", 1.0, 0.3333, 0.164], ["N", 0.0, 0.5, 0.1775], ["N", 0.1667, 0.8333, 0.1775], ["N", 0.0, 0.0, 0.1775], ["N", 0.1667, 0.3333, 0.1775], ["N", 0.3333, 0.6667, 0.1775], ["N", 0.3333, 0.1667, 0.1775], ["N", 0.5, 0.5, 0.1775], ["N", 0.6667, 0.8333, 0.1775], ["N", 0.5, 0.0, 0.1775], ["N", 0.6667, 0.3333, 0.1775], ["N", 0.8333, 0.6667, 0.1775], ["N", 0.8333, 0.1667, 0.1775], ["Ga", 0.0, 0.5, 0.2187], ["Ga", 0.1667, 0.8333, 0.2187], ["Ga", 0.0, 0.0, 0.2187], ["Ga", 0.1667, 0.3333, 0.2187], ["Ga", 0.3333, 0.6667, 0.2187], ["Ga", 0.3333, 0.1667, 0.2187], ["Ga", 0.5, 0.5, 0.2187], ["Ga", 0.6667, 0.8333, 0.2187], ["Ga", 0.5, 0.0, 0.2187], ["Ga", 0.6667, 0.3333, 0.2187], ["Ga", 0.8333, 0.6667, 0.2187], ["Ga", 0.8333, 0.1667, 0.2187], ["N", 0.1667, 0.6667, 0.2322], ["N", 0.3333, 1.0, 0.2322], ["N", 0.1667, 0.1667, 0.2322], ["N", 0.3333, 0.5, 0.2322], ["N", 0.5, 0.8333, 0.2322], ["N", 0.5, 0.3333, 0.2322], ["N", 0.6667, 0.6667, 0.2322], ["N", 0.8333, 1.0, 0.2322], ["N", 0.6667, 0.1667, 0.2322], ["N", 0.8333, 0.5, 0.2322], ["N", 0.0, 0.8333, 0.2322], ["N", 1.0, 0.3333, 0.2322], ["H", 0.3333, 1.0, 0.2537], ["H", 0.1667, 0.1667, 0.2537], ["H", 0.3333, 0.5, 0.2537], ["H", 0.5, 0.8333, 0.2537], ["H", 0.6667, 0.6667, 0.2537], ["H", 0.6667, 0.1667, 0.2537], ["H", 0.8333, 0.5, 0.2537], ["H", 0.0, 0.8333, 0.2537], ["H", 1.0, 0.3333, 0.2537], ["Mg", 0.0151, 0.3546, 0.6463], ["O", 0.9691, 0.6411, 0.6739], ["O", 0.3352, 0.0406, 0.9149], ["Mg", 0.6327, 0.4687, 0.7646], ["Mg", 0.4478, 0.8049, 0.7031], ["O", 0.8931, 0.22, 0.9068], ["O", 0.4891, 0.4087, 0.9083], ["O", 0.6145, 0.8642, 0.7693], ["O", 0.3404, 0.6376, 0.865], ["O", 0.5711, 0.9554, 0.9056], ["Mg", 0.1691, 0.558, 0.8897], ["Dy", 0.9915, 0.8297, 0.6526], ["O", 0.139, 0.6986, 0.9087], ["O", 0.5737, 0.4765, 0.8519], ["Dy", 0.3554, 0.8627, 0.9305], ["O", 0.818, 0.1442, 0.9622], ["Dy", 0.6758, 0.1794, 0.7054], ["O", 0.4451, 0.1322, 0.6989], ["Dy", 0.639, 0.649, 0.6615], ["O", 0.3105, 0.1667, 0.9639], ["O", 0.1759, 0.8406, 0.6304], ["O", 0.1977, 0.1646, 0.794], ["O", 0.2688, 0.7712, 0.8002], ["Dy", 0.8147, 0.4662, 0.6482], ["O", 0.4308, 0.3358, 0.7567], ["Dy", 0.5405, 0.8209, 0.8692], ["O", 0.4759, 0.681, 0.6783], ["Mg", 0.9673, 0.9874, 0.7058], ["O", 0.4362, 0.0604, 0.7953], ["O", 0.5085, 0.9979, 0.9611], ["Dy", 0.2854, 0.3827, 0.7792], ["O", 0.3312, 0.3593, 0.6839], ["Dy", 0.8433, 0.3479, 0.7679], ["O", 0.1454, 0.4871, 0.6747], ["Mg", 0.8211, 0.7874, 0.8126], ["Dy", 0.2627, 0.939, 0.7155], ["O", 0.3514, 0.8174, 0.7387], ["O", 0.3269, 0.1592, 0.6299], ["O", 0.7318, 0.3266, 0.8474], ["Dy", 0.1885, 0.6157, 0.7615], ["O", 0.6688, 0.7988, 0.8344], ["O", 0.6598, 0.8322, 0.6306], ["O", 0.8341, 0.1948, 0.735], ["Dy", 0.0086, 0.7006, 0.8703], ["O", 0.1897, 0.9904, 0.7522], ["O", 0.2366, 0.3878, 0.8283], ["Mg", 0.7091, 0.671, 0.8645], ["O", 0.6666, 0.3242, 0.9638], ["O", 0.0298, 0.4624, 0.7976], ["O", 0.1686, 0.338, 0.6296], ["Dy", 0.2211, 0.5819, 0.8254], ["O", 0.6707, 0.2823, 0.907], ["Dy", 0.4879, 0.3574, 0.7095], ["O", 0.6794, 0.822, 0.9588], ["O", 0.6119, 0.7085, 0.8944], ["Mg", 0.6206, 0.1782, 0.8141], ["O", 0.2042, 0.2052, 0.8738], ["Mg", 0.5596, 0.7142, 0.798], ["Mg", 0.045, 0.0095, 0.7722], ["Dy", 0.0723, 0.2056, 0.9156], ["O", 0.3649, 0.6015, 0.7887], ["O", 0.7638, 0.152, 0.7926], ["Mg", 0.4466, 0.8953, 0.7761], ["O", 0.9985, 0.5032, 0.9608], ["Mg", 0.486, 0.8189, 0.648], ["Mg", 0.7904, 0.0413, 0.7618], ["Dy", 0.8023, 0.0166, 0.6568], ["O", 0.8109, 0.6518, 0.629], ["O", 0.0607, 0.0038, 0.9153], ["O", 0.8915, 0.947, 0.7441], ["O", 0.1742, 0.4186, 0.7467], ["Dy", 0.3674, 0.0153, 0.6537], ["O", 0.993, 0.159, 0.6845], ["Dy", 0.6927, 0.6549, 0.9327], ["Mg", 0.3237, 0.5107, 0.6563], ["Mg", 0.2076, 0.0371, 0.8858], ["O", 0.6764, 0.5911, 0.7288], ["O", 0.34, 0.6765, 0.9583], ["O", 0.1363, 0.9873, 0.6847], ["Mg", 0.656, 0.4179, 0.8836], ["O", 0.9047, 0.1823, 0.846], ["Mg", 0.7648, 0.0214, 0.822], ["Dy", 0.834, 0.3215, 0.9402], ["O", 0.8318, 0.8458, 0.6791], ["Dy", 0.0894, 0.1662, 0.8339], ["O", 0.5956, 0.0141, 0.8423], ["O", 0.5103, 0.9934, 0.6284], ["Dy", 0.7198, 0.1602, 0.8779], ["O", 0.4855, 0.5146, 0.6307], ["O", 0.855, 0.6737, 0.8377], ["O", 0.0073, 0.5092, 0.6272], ["Dy", 0.8361, 0.5444, 0.7116], ["O", 0.8447, 0.3455, 0.6826], ["O", 0.1737, 0.9109, 0.8538], ["Mg", 0.7134, 0.4787, 0.8261], ["O", 0.8644, 0.6807, 0.96], ["O", 0.3201, 0.6662, 0.63], ["Dy", 0.4906, 0.2489, 0.9353], ["Dy", 0.0377, 0.3556, 0.7097], ["O", 0.6175, 0.9777, 0.6842], ["O", 0.9188, 0.9857, 0.8047], ["Dy", 0.3719, 0.4319, 0.8708], ["Mg", 0.2916, 0.9295, 0.8218], ["O", 0.6862, 0.3495, 0.7337], ["Mg", 0.184, 0.0031, 0.9432], ["O", 0.1787, 0.8427, 0.9611], ["O", 0.3091, 0.8273, 0.6793], ["O", 0.9918, 0.0115, 0.6306], ["Mg", 0.7159, 0.7608, 0.7493], ["O", 0.2249, 0.4315, 0.9049], ["O", 0.1535, 0.3125, 0.9591], ["O", 0.5253, 0.5009, 0.9618], ["O", 0.9931, 0.5264, 0.7374], ["O", 0.8433, 0.1974, 0.6296], ["Dy", 0.3392, 0.4914, 0.9438], ["Mg", 0.3446, 0.1431, 0.7739], ["Mg", 0.1625, 0.6602, 0.6552], ["Mg", 0.9215, 0.3641, 0.834], ["O", 0.6612, 0.4644, 0.6779], ["O", 0.0479, 0.5325, 0.8572], ["O", 0.8097, 0.6137, 0.8954], ["Mg", 0.0248, 0.6737, 0.9435], ["Dy", 0.1844, 0.1906, 0.6583], ["O", 0.6897, 0.3743, 0.7924], ["Mg", 0.6657, 0.9789, 0.9434], ["O", 0.6888, 0.652, 0.7852]]}, "definitions": "The barrier for holes is the channel's valence edge less the insulator's, and that for electrons is the insulator's conduction edge less the channel's. By our own rule, the glass's valence edge passes over one filled level for every 20 anions, which in oxides usually puts it 0.2 to 0.7 eV under the highest, and with nitrogen can put it further. Its conduction edge passes over up to as many empty levels that are spread over fewer than ten atoms.", "run_times": ["r²SCAN and HSE06 on the channel's crystal in our DFT code (4 atoms): 11 s on 16 vCPUs (Intel Xeon).", "melt, quench and vibrations of the glass with PET-MAD, 6 runs (108 atoms): 1,722 to 2,283 s each on 4 vCPUs (AMD EPYC).", "r²SCAN relaxation of the glass in our DFT code, 6 runs (108 atoms): 106 to 347 s each on 16 vCPUs (AMD EPYC, Intel Xeon).", "levels of the glass in our DFT code, once with HSE06 and twice with dielectric-dependent PBE0, 6 runs (108 atoms): 247 to 714 s each on 16 vCPUs (AMD EPYC, Intel Xeon).", "melt and quench of the insulator on the channel with PET-MAD, 10 runs (294 atoms): 1,310 to 3,561 s each on 16 vCPUs (AMD EPYC).", "r²SCAN relaxation of the stack in our DFT code, 10 runs (384 atoms): 302 to 1,383 s each on 16 vCPUs (AMD EPYC, Intel Xeon)."]}